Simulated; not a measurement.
{"formula": "CoMn3O8", "space_group": "R-3m", "property": "magnetic ground state among collinear orders", "method": {"name": "r²SCAN+U+rVV10 (U = 2.3 eV on Co and 1.7 eV on Mn)", "program": "dft", "known_error": "On oxides and halides with a U in our tests, it told rightly whether a magnet has a net moment or is an antiferromagnet in 158 of 184, missed measured ordered moments by 0.3 μB on average, and gave an order to 10 of 11 that really have none. Its competing phases and elements may have used one too. Put on one zero, their energies agreed within 0.13 meV per atom in nine of ten, but about one magnetic run in fifty ended in another state."}, "notes": ["The moments are spins alone, and a site's is that within a sphere whose radius is about 0.4 of its atom's shortest bond.", "A label such as O1 counts that element's sites, in the structure's order.", "In our tests on oxides, the gap in r²SCAN with a U missed measured ones by 0.5 eV on average, and was about as often too wide as too narrow."], "caution": "Some of these results are doubtful; see the notes after them.", "values": {"magnetic_order": "ferromagnetic", "kind_of_order_is_decided_in_this_method": false, "net_moment_μB_per_formula_unit": 10.0, "magnetisation_T": 0.94, "site_moments_μB": {"Co": 1.19, "Mn": 2.69, "O1": -0.04, "O2": -0.07}, "list_of_orders": [{"order": "parallel spins", "energy_meV_per_magnetic_atom": 0}, {"order": "spins opposed in none of the Co–Mn pairs at 2.85 Å and all at 4.70 Å", "energy_meV_per_magnetic_atom": 0.3}, {"order": "spins opposed in all of the Co–Mn pairs at 2.85 Å and none at 4.70 Å (0.9 μB on Co)", "energy_meV_per_magnetic_atom": 5.9}, {"order": "spins opposed in 1/3 of the Co–Mn pairs at 2.85 Å and 2/3 at 4.70 Å", "energy_meV_per_magnetic_atom": 6.3}]}, "structure": {"cell": {"a": 5.702, "c": 13.215}, "sites": [["Co", "3a", 0, 0, 0], ["Mn", "9e", 0.5, 0, 0], ["O", "6c", 0, 0, 0.2617], ["O", "18h", 0.1654, 0.8346, 0.0713]], "relaxed_in": "r²SCAN+U+rVV10 (U = 2.3 eV on Co and 1.7 eV on Mn)", "starting_structure": "a calculated one from the Alexandria database"}, "ground_state": {"method": "r²SCAN+U+rVV10", "program": "dft", "energy_above_hull_meV_per_atom": 110}, "notes_on_the_results": {"notes": ["By their coarse meshes of k-points, the list's energies can be several meV off.", "Another structure of this formula, one from the Materials Project in space group P6_3mc, lies 9 meV per atom below the crystal.", "The magnetic order is undecided, since the lowest states are too close to rank with confidence. One of them has opposed spins and no net moment, and the values are for another.", "This is the lowest state found from 22 collinear starts. The list's distances and energies, per Co or Mn atom, are from rougher runs with fewer k-points, on the structure relaxed from parallel spins. With the two compared states relaxed and with the full k-points, the best other state lies 0.3 meV per Co or Mn atom higher. The gap depends on the order: in r²SCAN+U+rVV10 and on the same k-points, another state, with opposed spins and no net moment, has a gap that is 0.27 eV wider. The list leaves out further states, from +6.4 up.", "The electrons with a U may settle in several states, and this is the lowest that a search found in this cell."]}}